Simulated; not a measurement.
{"property": "core-level binding energies and their shifts (XPS)", "surface": "bare Si₀.₅Ge₀.₅(100), with buckled dimers (p(2×2))", "species": "MeOH (methanol), adsorbed whole. Its O is bonded to 1 Si of the surface.", "structure_from": "r²SCAN+rVV10 in our DFT code relaxed it, after a search with a learned potential. It's the lowest structure found in which the adsorbate stays whole, and its reactions, which may lead lower, weren't searched for. In that functional it lies at -1.18 eV from the clean slab and the free adsorbate.", "series": ["Core levels after adsorption of water and the alcohols, ROH, on bare Si₀.₅Ge₀.₅(100), with buckled dimers (p(2×2)), changing the group R", "Core levels after adsorption of MeOH on the bare (100) faces of group IV, changing the crystal", "Core levels after adsorption of MeOH on Si₀.₅Ge₀.₅(100), changing how the surface is ended"], "slab": "The slab was cut from the bulk crystal, with 7 atomic layers and an H-capped back. The lowest 2 layers and their H are held. Here its cell has 28 Si, 28 Ge, 20 H, C and O in all, on 1.22 nm², which makes 0.82 of the added species per nm². The alloy is one random arrangement, with each layer half Ge and every dimer Si–Ge, whereas Ge gathers at a real face.", "definition": "A binding energy is the energy that takes one electron out of that atom's core shell, with the other electrons relaxed and the nuclei held, as in the main line of an X-ray photoelectron spectrum (XPS). It counts from the clean face's vacuum level, with the substrate's own lines held where they are on the clean face, as spectra are aligned in practice. A measured spectrum counts from the sample's Fermi level, and so lies several eV lower, so it's the distances between the lines here, the substrate's included, that compare with one. A shift is this line less the other, so that a positive one is a higher binding energy. Its initial-state part is the change in the depth of the shell's Kohn–Sham level without a hole, and its final-state part is the rest, which is negative where the hole is better screened. Satellites, multiplets and vibrations are left out.", "method": "Plane-wave PAW DFT in VASP 6.6.1, in r²SCAN, HSE06 and PBEsol, all on that one structure, with a cutoff of 450 eV, real-space projectors, Gaussian smearing of 0.05 eV, a shifted 2×2 mesh, and the Coulomb kernel cut off across the vacuum. The PAW files are Si_GW, Ge_d, H, C and O. Each energy is the difference of two self-consistent total energies, with and without the hole (ΔSCF). The hole is spherical and has no spin, and the rest of the core is frozen. The runs have no spin. The electron leaves the slab. Our own classical correction turns the thin slab, with a hole in every cell, into a thick solid with one hole. It treats the hole as a charge in a layered dielectric (after Komsa and Pasquarello, Phys. Rev. Lett. 110, 095505, 2013), whose permittivity is the slab's own answer to a field in r²SCAN. With a hole the bands' fillings are held, with few or no empty bands, so VASP's warnings of too few bands and of their order are expected. The energy is minimised until a step gains under 3 meV, or for at most 16 steps (twice, if those still gain over 30), in PBEsol from the ground state's orbitals, and then in each other functional from the last one's. That aims at the state which grows out of the ground state, though where the hole pulls an empty level down, electrons can drift into it. Ge's 3d shell is in the valence, so a hole in its 3p shell stands in for one in 3d. HSE06 took one point of that mesh, plus r²SCAN's change from there to the whole mesh. Charges are Bader's, from critic2, and count the hole's own. They're only a rough guide to a shift, since a hole makes its atom's basin swell, and the border between two atoms of one element moves easily. So a species' gain of Bader electrons overstates what the hole draws from the slab, most of all where its atom is bonded to the surface. A bond here is a distance within about 0.4 Å of the sum of two covalent radii.", "scale": "The calculation gives only differences, so each functional is made to match one measured line of each element, which no shift depends on: O 1s at 539.9 eV in H2O gas (as given by Ozaki et al., 2016); C 1s at 290.84 eV in CH4 gas (as given by Wang and Chong, 2025); Si 2p3/2 at 107.1 eV in SiH4 gas (our estimate from the 107.3 eV that Ozaki et al., 2016 give for Si 2p, which we take for the doublet's centre); Ge 3d5/2 at 36.85 eV in GeH4 gas (our estimate from the unresolved doublet's 36.9 eV in Perry and Jolly, 1973, on a later calibration).", "known_errors": "Our lab check was on bare and ended faces of Si, Ge, diamond and SiC, small organic molecules on Si and Ge, and bare III–V faces. r²SCAN missed 31 measured shifts between two lines of one element in one sample by 0.12 eV on average, or 25% of their mean size (HSE06 by 0.12 eV and PBEsol by 0.14 eV), and by 0.6 at most, and had the right sign in 24 of the 25 of 0.2 eV or more. It missed 6 distances between lines of unlike elements by 0.17 eV on average, or 0.06% (HSE06 by 0.16 eV and PBEsol by 0.24 eV), and by 0.3 at most. In a change of those from one species or surface to another it missed by 0.23 eV, or 25% of the changes' mean size. That met our own marks. On the molecules by which we chose the PAW files, r²SCAN's shifts differed on average from those of all-electron PySCF, whose whole core relaxes, by 0.03 eV for O (2%; 8 molecules; 0.05 eV in the final-state part alone), 0.05 eV for C (1%; 10 molecules; 0.03 eV in the final-state part alone), 0.18 eV for Si (7%; 6 molecules; 0.11 eV in the final-state part alone) and 0.04 eV for Ge (1%; 5 molecules; 0.10 eV in the final-state part alone). In tests on a few insulators and semiconductors, a line moved by 0.03 eV on average and 0.16 at most with the holes twice as far apart, at the same coverage (21 holes, in PBEsol); by 0.03 eV on average and 0.10 at most with a thicker slab (9 holes, in PBEsol); by 0.01 eV on average and 0.08 at most with a finer k-mesh (15 holes, in PBEsol); by 0.03 eV on average and 0.13 at most with a cutoff of 600 eV and exact projectors (9 holes, in r²SCAN). Between our thin slabs of one compound, the distance of the substrate's own lines from each other varies by up to about 0.4 eV (0.7 in SrTiO₃). No shift of a surface species from a free molecule was checked against measurements, and such a one also has the error of the face's vacuum level. The lines are for this coverage, and include the field of the species in the other cells. In three PBEsol tests outside metals, a quarter of the coverage moved a line by 0.14 to 0.37 eV, or 14 to 27% of the species' change to the vacuum level. A line also depends on its structure: bonds 0.02 Å shorter moved one molecule's Hf 4f by 0.22 eV.", "substrate": {"about": "Its own lines are of a hole on one atom near the clean slab's middle, which is only 4 Å under its outermost atoms, moved by their initial-state shifts to the mean of that element's atoms there.", "binding_energy_eV": {"Si 2p3/2": {"r²SCAN": 104.21, "HSE06": 104.23, "PBEsol": 104.29}, "Ge 3d5/2": {"r²SCAN": 33.92, "HSE06": 33.94, "PBEsol": 33.93}}, "standard_deviation_of_those_atoms'_levels_in_r²SCAN_eV": {"Si": 0.13, "Ge": 0.08}, "electronic_permittivity_in_the_slab's_middle_in_r²SCAN": 13.4, "change_of_the_vacuum_level_from_the_clean_face's_in_r²SCAN_eV": -0.61}, "lines": [{"line": "O 1s", "atom": "O1", "which_is": "O in MeOH, bonded to H and C, and to Si of the surface", "atoms_like_it_with_itself": 1, "bond_lengths_ang": {"H": [0.98], "C": [1.47], "surface Si": [1.91]}, "height_over_the_clean_face's_outermost_heavy_atom_ang": 1.1, "doubt": "Its energy was slow to settle, probably as electrons drifted into a level that the hole pulls down. So every functional's value may include some or all of that transfer, and a measured line may be split, or lie higher. ", "binding_energy_eV": {"r²SCAN": 539.72, "HSE06": 539.69, "PBEsol": 539.57}, "shifts": [{"from": "free MeOH's O bonded to H and C", "eV": {"r²SCAN": 0.62, "HSE06": 0.59, "PBEsol": 0.39}, "initial-state_part_in_r²SCAN_eV": 3.78, "final-state_part_in_r²SCAN_eV": -3.16}], "in_r²SCAN": {"bader_charge_without_and_with_the_hole_e": [-1.32, -0.87], "species'_gain_of_bader_electrons_with_the_hole": 0.32, "correction_for_the_hole's_images_already_included_eV": 2.37}}, {"line": "C 1s", "atom": "C2", "which_is": "C in MeOH, bonded to 3 H and O", "atoms_like_it_with_itself": 1, "bond_lengths_ang": {"H": [1.09, 1.09, 1.09], "O": [1.47]}, "height_over_the_clean_face's_outermost_heavy_atom_ang": 1.2, "doubt": "Its energy was slow to settle, probably as electrons drifted into a level that the hole pulls down. So every functional's value may include some or all of that transfer, and a measured line may be split, or lie higher. ", "binding_energy_eV": {"r²SCAN": 292.08, "HSE06": 292.14, "PBEsol": 291.85}, "shifts": [{"from": "free MeOH's C bonded to 3 H and O", "eV": {"r²SCAN": -0.42, "HSE06": -0.38, "PBEsol": -0.63}, "initial-state_part_in_r²SCAN_eV": 2.03, "final-state_part_in_r²SCAN_eV": -2.45}], "in_r²SCAN": {"bader_charge_without_and_with_the_hole_e": [0.33, -0.68], "species'_gain_of_bader_electrons_with_the_hole": 0.29, "correction_for_the_hole's_images_already_included_eV": 2.46}}, {"line": "Si 2p3/2", "atom": "Si3", "which_is": "surface Si bonded to 2 Si and Ge, and to O of the species", "atoms_like_it_with_itself": 1, "bond_lengths_ang": {"Si": [2.36, 2.36], "Ge": [2.49], "species O": [1.91]}, "height_over_the_clean_face's_outermost_heavy_atom_ang": -0.7, "binding_energy_eV": {"r²SCAN": 105.03, "HSE06": 105.1, "PBEsol": 105.05}, "shifts": [{"from": "the substrate's own line", "eV": {"r²SCAN": 0.82, "HSE06": 0.88, "PBEsol": 0.75}, "initial-state_part_in_r²SCAN_eV": 0.66, "final-state_part_in_r²SCAN_eV": 0.16}], "in_r²SCAN": {"bader_charge_without_and_with_the_hole_e": [0.24, -0.44], "correction_for_the_hole's_images_already_included_eV": 2.19}}], "agreement_of_the_functionals": {"shifts_whose_sign_they_agree_on": 3, "shifts_whose_sign_they_disagree_on": 0, "their_mean_span": "0.20 eV, or 32% of the shifts' mean size"}, "clean_face's_top_atoms'_binding_energies_in_r²SCAN_eV": ["Si bonded to 3 Ge, 0.9 Å deep: 104.36", "Si bonded to Si and 2 Ge, 0.9 Å deep: 104.31", "Si bonded to 2 Si and Ge, 0.9 Å deep: 104.28", "Si bonded to Si and 3 Ge, 1.6 Å deep: 104.17"], "structure": {"about": "In Å, with z along the outward normal. The atoms with lines are numbered, and the rest of the species and the slab's nearest atoms follow.", "cell_ang": [[11.067, 0.0, 0.0], [0.0, 11.067, 0.0], [0.0, 0.0, 22.0]], "atoms": ["O1 0.00 0.00 0.00", "C2 -1.05 1.02 0.13", "Si3 0.35 -0.69 -1.75", "H -1.14 1.28 1.18", "H -0.79 1.89 -0.48", "H -1.96 0.55 -0.23", "H 0.84 0.36 0.33", "Si -1.63 -1.63 -2.62", "Si 1.24 1.22 -2.81", "Ge 2.16 -2.28 -1.10", "Ge 2.84 2.09 -1.12", "Ge -3.46 3.27 -1.08", "Ge -1.72 4.13 -2.73", "Ge -0.30 -2.83 -4.21", "Si 2.50 -0.11 -4.27", "Ge -4.35 1.45 -2.57", "Ge 1.18 -4.05 -2.59"]}, "run_times": ["the ground state of a slab in VASP, in PBEsol and then r²SCAN, with its answer to a field (78 atoms): 1,000 s on 16 vCPUs (AMD EPYC).", "the ground state of a slab in VASP, in PBEsol and then r²SCAN and then HSE06 (78 atoms): 1,108 s on 16 vCPUs (AMD EPYC).", "a core hole of a slab in VASP, in PBEsol and then r²SCAN, 3 runs (78 atoms): 286 to 493 s each on 16 vCPUs (AMD EPYC, Intel Xeon).", "a core hole of a slab in VASP, in PBEsol and then r²SCAN and then HSE06, 3 runs (78 atoms): 689 to 1,253 s each on 16 vCPUs (AMD EPYC, Intel Xeon)."]}